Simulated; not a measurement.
{"formula": "LiGaI4", "space_group": "P2_1/c", "property": "refractive index and optical absorption", "method": {"name": "r²SCAN with spin–orbit coupling, by independent particles, with the shift that would give HSE06's gap without the coupling, and without excitons, local fields or phonons", "program": "dft", "known_error": "In our tests it missed 15 measured gaps of compounds of Tl, Pb or Bi by 0.4 eV on average, mostly too low, and eight refractive indices were 4% too high."}, "notes": ["Each transition is smeared by 0.1 eV, which limits how well an onset is placed.", "The onsets share the error of HSE06's gap. In our tests on 31 oxides and halides of Zn, Cd, Ga, In, Ge, Sn or Sb, HSE06's gap was nearly always narrower than the measured one, by 0.55 eV on average.", "The remaining notes are on the crystal's structure and ground state.", "The gap of a halide in r²SCAN+rVV10 is typically 25 to 35% too narrow, by our tests.", "With spin–orbit coupling a gap in r²SCAN+rVV10 is usually too narrow, so it needn't be nearer the real one than the gap without."], "caution": "The crystal's structure or ground state is in some doubt; see the notes after the results.", "values": {"refractive_index_at_long_wavelengths": 2.07, "electronic_permittivity": 4.27, "refractive_index_at_589_nm": 2.16, "refractive_index_at_589_nm_by_polarisation": {"along b": 2.12, "at 37° from c": 2.16, "at 40° from a": 2.19}, "birefringence_at_long_wavelengths": 0.056, "birefringence_at_589_nm": 0.068, "abbe_number": 15, "onset_of_direct_absorption_at_1_per_μm_eV": 3.31, "onset_above_band_gap_eV": 0.19, "onset_of_direct_absorption_at_10_per_μm_eV": 3.73, "direct_absorption_at_589_nm_per_μm": 0, "efficiency_of_an_ideal_solar_cell_0.5_μm_thick_by_direct_absorption_percent": 2.2}, "structure": {"cell": {"a": 8.031, "b": 7.328, "c": 14.659, "beta": 92.67}, "sites": [["Li", "4e", 0.1465, 0.0071, 0.3776], ["Ga", "4e", 0.2974, 0.1743, 0.5986], ["I", "4e", 0.0623, 0.1727, 0.1866], ["I", "4e", 0.1892, 0.6537, 0.0674], ["I", "4e", 0.3129, 0.1704, 0.9436], ["I", "4e", 0.4313, 0.6859, 0.8053]], "relaxed_in": "r²SCAN+rVV10", "starting_structure": "a calculated one from the Materials Project"}, "ground_state": {"method": "r²SCAN+rVV10", "program": "dft", "energy_above_hull_meV_per_atom": 0, "magnetic_order": "none"}, "notes_on_the_results": {"notes": ["Every transition is moved up by 0.62 eV, which without the coupling would make the least direct gap 3.49 eV, as in HSE06. The coupling narrows r²SCAN's least direct gap by 0.26 eV, to 2.61 eV, which the shift makes 3.22 eV. It narrows r²SCAN's band gap by 0.30 eV, and the same change turns the 3.41 eV in HSE06 into 3.12 eV.", "The polarisations' onsets lie close together: their spread, from where one reaches 1 per μm to where all do, is 0.03 eV.", "Up to 10 eV, the mean ε₂, smoothed by 0.1 eV, has peaks of 2.4 at 4.4 eV, 6.6 at 6.7 eV and 7.3 at 8.3 eV.", "Sunlight (AM1.5G) offers 1.3 mA/cm² above the band gap of 3.12 eV, of which a film 500 nm thick on a mirror, with no reflection at its front, absorbs 0.8 by direct transitions. With only the radiative loss of a perfect absorber with that gap, a film's efficiency would be 2.2%.", "Without the coupling, by the same functional and shift, absorption would reach 1 per μm at 3.56 eV, which is 0.15 eV above its band gap of 3.41 eV; the index at 589 nm would be 2.14; the Abbe number would be 17.0; a film's efficiency would be 1.0%.", "The remaining notes are on the crystal's structure and ground state.", "The ground state's band edges weren't searched for again with spin–orbit coupling, so its gap with that may be too wide."]}, "run_times": {"this_property": ["r²SCAN single point (24 atoms, 12 k-points): 24 s on 4 vCPUs (Intel Xeon).", "r²SCAN single point (24 atoms, 48 k-points): 17 s on 16 vCPUs (AMD EPYC).", "r²SCAN single point with band energies, 3 runs (24 atoms, 12 k-points): from 16 s (bands at 21 k-points) to 28 s (bands at 44 k-points) on 16 vCPUs (AMD EPYC), summing to 62 s.", "HSE06 single point with band energies (24 atoms, 12 k-points, bands at 8 k-points): 40 s on 32 vCPUs (AMD EPYC).", "r²SCAN+SOC single point with band energies (24 atoms, 12 k-points, with a search for the band edges over many further k-points): 31 s on 16 vCPUs (AMD EPYC).", "r²SCAN+SOC single point with independent-particle optics (24 atoms, 18 k-points, 144-point k-mesh for the optics, 628 bands): 7.7 min on 16 vCPUs (AMD EPYC).", "r²SCAN single point with independent-particle optics (24 atoms, 18 k-points, 144-point k-mesh for the optics, 314 bands): 1.7 min on 16 vCPUs (AMD EPYC).", "r²SCAN single point with independent-particle optics (24 atoms, 24 k-points, 12-point k-mesh for the optics, 314 bands, k·p interpolation between the k-points): 4.1 min on 4 vCPUs (Intel Xeon).", "Together these used 3.7 vCPU-hours."]}}